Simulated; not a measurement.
{"formula": "AlVO4", "space_group": "C222_1", "property": "Seebeck coefficient against doping and temperature", "of": {"carriers": "electrons"}, "method": {"name": "Boltzmann equation at a constant relaxation time, on HSE06's bands with spin–orbit coupling, as our own script fitted them to its levels and r²SCAN's", "program": "The DFT code and BoltzTraP2 26.3.1", "known_error": "In our only tests with gaps over 1 eV in r²SCAN, on three oxides and TiCoSb, whose gaps reach 2.2 eV, it fell short of all 14 measured coefficients, typically by a third."}, "notes": ["BoltzTraP2 interpolated the bands from 204 k-points that symmetry leaves distinct, and misses further points near the edges by about 4 meV.", "Each mass is that of one parabolic band with as many electrons and the same conductivity or Seebeck coefficient.", "The values without an axis are for grains of all orientations side by side.", "While one sign of carrier conducts, the coefficient depends on how the relaxation time changes with energy, and not on its length. The second set of values has scattering in proportion to the density of states, which in doped crystals missed measurements by more, nearly always falling short, and sometimes had the wrong sign.", "Doping only moves the Fermi level in the static crystal's bands, which is crude at 10²¹ per cm³. Phonon drag and polarons are left out, and whether the crystal can be so doped or so heated isn't calculated.", "The remaining notes are on the crystal's structure and ground state.", "In our tests on thirteen oxides of pentavalent V, the gap in r²SCAN was from 13% narrower than the measured one to 30% wider, and more often wider."], "caution": "Some of these results are doubtful; see the notes after them.", "structure": {"cell": {"a": 7.933, "b": 7.932, "c": 7.922}, "sites": [["Al", "4a", 0.2389, 0, 0], ["V", "4b", 0, 0.2611, 0.25], ["O", "8c", 0.1115, 0.1377, 0.1153], ["O", "8c", 0.1344, 0.3848, 0.3618]], "relaxed_in": "r²SCAN", "starting_structure": "a calculated one from the Alexandria database"}, "values": {"net_doping_per_cm3": [1e+18, 1e+19, 1e+20, 1e+21], "seebeck_coefficient_microvolt_per_K": {"300 K": [-737, -539, -342, -158], "600 K": [-809, -610, -412, -216], "900 K": [-839, -641, -442, -244]}, "seebeck_coefficient_with_scattering_by_density_of_states_microvolt_per_K": {"300 K": [-673, -475, -281, -109], "600 K": [-766, -567, -370, -180], "900 K": [-812, -614, -416, -221]}, "seebeck_coefficient_by_axis_microvolt_per_K": {"a": {"300 K": [-738, -539, -342, -157], "600 K": [-808, -610, -412, -215], "900 K": [-838, -640, -441, -243]}, "b": {"300 K": [-737, -538, -342, -157], "600 K": [-808, -610, -412, -216], "900 K": [-839, -640, -442, -243]}, "c": {"300 K": [-737, -538, -342, -158], "600 K": [-810, -612, -413, -217], "900 K": [-840, -642, -443, -245]}}, "conductivity_over_relaxation_time_1e18_per_ohm_m_s": {"300 K": [0.0077, 0.077, 0.76, 7.2], "600 K": [0.0061, 0.061, 0.61, 5.8], "900 K": [0.0049, 0.049, 0.49, 4.6]}, "conductivity_over_relaxation_time_by_axis_1e18_per_ohm_m_s": {"a": {"300 K": [0.0076, 0.076, 0.75, 7.1], "600 K": [0.006, 0.06, 0.6, 5.7], "900 K": [0.0048, 0.048, 0.48, 4.6]}, "b": {"300 K": [0.0076, 0.075, 0.75, 7.0], "600 K": [0.006, 0.06, 0.59, 5.6], "900 K": [0.0048, 0.048, 0.48, 4.5]}, "c": {"300 K": [0.0079, 0.079, 0.79, 7.4], "600 K": [0.0063, 0.063, 0.63, 6.0], "900 K": [0.0051, 0.051, 0.51, 4.8]}}, "fermi_level_above_the_conduction_band_bottom_eV": {"300 K": [-0.15, -0.1, -0.03, 0.04], "600 K": [-0.37, -0.25, -0.13, 0.0], "900 K": [-0.61, -0.43, -0.25, -0.06]}, "conductivity_mass_in_electron_masses": {"300 K": [3.7, 3.7, 3.7, 3.9], "600 K": [4.6, 4.6, 4.6, 4.9], "900 K": [5.8, 5.8, 5.8, 6.1]}, "seebeck_mass_in_electron_masses": {"300 K": [6.6, 6.6, 6.6, 6.6], "600 K": [5.7, 5.7, 5.7, 5.5], "900 K": [4.8, 4.8, 4.8, 4.6]}, "highest_power_factor_over_relaxation_time_1e10_W_per_m_K2_s": {"300 K": 18, "600 K": 27, "900 K": 28}, "doping_at_that_power_factor_per_cm3": {"300 K": 1e+21, "600 K": 1e+21, "900 K": 1e+21}, "seebeck_coefficient_at_that_power_factor_microvolt_per_K": {"300 K": -158, "600 K": -216, "900 K": -244}, "gap_of_these_bands_eV": 4.95}, "ground_state": {"method": "r²SCAN", "program": "dft", "energy_above_hull_meV_per_atom": 40, "magnetic_order": "none"}, "notes_on_the_results": {"notes": ["The bands are r²SCAN's, corrected by a fit to HSE06's own levels at 42 k-points. Near the edges the fit misses a point that is left out of it by about 1 meV, on average.", "The bands have a gap of 4.95 eV, against a gap of 3.77 eV in r²SCAN with spin–orbit coupling.", "Within 0.3 eV of their bottom, the conduction bands have minima at the zone-boundary point k = (1, 0, 0) (one valley, shared by 2 bands), at Γ (one valley, 0.01 eV higher), at the zone-boundary point k = (0, 0, 0.5) (one valley, in one spin–orbit branch, 0.12 eV higher) and at Γ (one valley, 0.22 eV higher). Here k is in the reciprocal axes of the conventional cell. Valleys with a barrier of under 15 meV between them count as one. Where the coupling parts the spins, a valley that is named for a point may lie beside it.", "The highest power factor is sought among the dopings of 10¹⁷ to 10²¹ per cm³ that give the coefficient the carriers' own sign, and leave the Fermi level within 0.5 eV of the gap. At 300, 600 and 900 K it is still rising at one of those limits.", "The remaining notes are on the crystal's structure and ground state.", "The crystal lies 40 meV per atom above another structure of this formula, one from the Materials Project in space group P-1."]}, "run_times": {"this_property": ["r²SCAN+SOC single point with band energies, 7 runs (12 atoms, 32 k-points): from 10 s (bands at 5 k-points) to 30 s (bands at 80 k-points) on 16 vCPUs (AMD EPYC), summing to 2.1 min.", "Gaussian-process model of a hybrid's correction to the bands, 3 runs: 2 to 3 s each on 4 vCPUs (AMD EPYC), summing to 7 s.", "HSE06+SOC single point with band energies, 2 runs (12 atoms, 32 k-points, light settings): 2.4 min (bands at 12 k-points) and 3.5 min (bands at 18 k-points) on 16 vCPUs (AMD EPYC).", "BoltzTraP2, band interpolation and Boltzmann transport (12 atoms, 24 bands, 204 irreducible k-points): 10 s on 4 vCPUs (AMD EPYC).", "BoltzTraP2, band interpolation and search for valleys (12 atoms, 24 bands, 204 irreducible k-points): 4 s on 4 vCPUs (AMD EPYC).", "Together these used 2.2 vCPU-hours."]}}